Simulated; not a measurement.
{"formula": "Ba2Ag3Ga4Sn", "space_group": "P-4m2", "property": "Mössbauer parameters", "of": {"nucleus": "119Sn"}, "method": {"name": "r²SCAN", "program": "dft", "known_error": "In our tests its isomer shifts missed 27 measured ones by 0.12 mm/s on average, and its splittings were typically a quarter off, and too large for tin(II)."}, "notes": ["The parameters are for atoms at rest. Velocities are for the γ ray of 23.87 keV. The splitting has the sign of eQVzz, for the excited level's tabulated quadrupole moment Q of −132 mb (Stone, IAEA, INDC(NDS)-0833, 2021).", "The isomer shift is against CaSnO₃ or SnO₂, from the density at the nucleus by a straight line that is fitted to the measured shifts of 27 sites. How well it ranks similar crystals hasn't been tested.", "Spin–orbit coupling is left out, which can move the gradients at and beside Sn. In our tests it moved some heavy elements' by next to nothing, and Bi's in Bi₂Se₃ by over half."], "values": {"sites": {"Sn": {"isomer_shift_mm_per_s": 2.05, "quadrupole_splitting_mm_per_s": 0.87, "Vzz_1e21_V_per_m2": -10.5, "asymmetry": 0, "Vzz_axis": "along c"}}}, "structure": {"cell": {"a": 4.581, "c": 11.429}, "sites": [["Ba", "2g", 0, 0.5, 0.2575], ["Ag", "1a", 0, 0, 0], ["Ag", "2g", 0, 0.5, 0.6235], ["Ga", "1c", 0.5, 0.5, 0.5], ["Ga", "1d", 0, 0, 0.5], ["Ga", "2g", 0, 0.5, 0.8579], ["Sn", "1b", 0.5, 0.5, 0]], "relaxed_in": "r²SCAN", "starting_structure": "a calculated one from the Alexandria database"}, "ground_state": {"method": "r²SCAN", "program": "dft", "energy_above_hull_meV_per_atom": 70, "magnetic_order": "none"}, "notes_on_the_results": {"notes": ["By Löwdin's projections, Sn's valence shell holds 1.28 s and 2.66 p electrons, of which the p orbital along the axis of Vzz holds 0.91 electrons, and the two across it 0.87 each on average. These counts move charge from anions to cations, so they compare only between sites with like neighbours, and to about 0.03 electron. In our tests an imbalance of under 0.2 electron followed the gradient poorly. In a few test crystals an s electron was worth about +3.6 mm/s of shift, and a p electron −0.4."]}, "run_times": {"this_property": ["r²SCAN single point with electric field gradients (10 atoms, 1,620 k-points): 33 s on 16 vCPUs (AMD EPYC).", "r²SCAN single point with electric field gradients (10 atoms, 768 k-points): 66 s on 4 vCPUs (AMD EPYC).", "r²SCAN single point (10 atoms, 384 k-points): 61 s on 4 vCPUs (AMD EPYC).", "Together these used 17 vCPU-minutes."]}}